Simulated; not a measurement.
{"formula": "Cs3I2Cl", "space_group": "P-3m1", "property": "band gap", "method": {"name": "HSE06, without phonons or spin–orbit coupling, but for the values that name the coupling", "program": "dft"}, "notes": ["The change that spin–orbit coupling makes to the gap is from HSE06 made self-consistent with it."], "structure": {"cell": {"a": 5.241, "c": 12.817}, "sites": [["Cs", "1a", 0, 0, 0], ["Cs", "2d", "1/3", "2/3", 0.3613], ["I", "2d", "1/3", "2/3", 0.819], ["Cl", "1b", 0, 0, 0.5]], "relaxed_in": "r²SCAN+rVV10", "starting_structure": "a calculated one from the Open Quantum Materials Database"}, "values": {"band_gap_eV": 5.02, "gap_type": "direct", "valence_top_at": "Γ", "conduction_bottom_at": "Γ", "least_direct_gap_eV": 5.02, "band_gap_with_spin_orbit_eV": 4.69, "least_direct_gap_with_spin_orbit_eV": 4.69}, "ground_state": {"method": "r²SCAN+rVV10", "program": "dft", "energy_above_hull_meV_per_atom": 49, "band_gap_eV": 4.46, "band_gap_with_spin_orbit_eV": 4.16, "magnetic_order": "none"}, "notes_on_the_results": {"on_the_method": {"known_error": "In our tests on ten ionic halides to which it gave 4 to 6 eV, HSE06 was 1.1 to 2.6 eV narrower than the measured band gap."}}, "run_times": {"this_property": ["HSE06 single point with band energies (6 atoms, 36 k-points, bands at 3 k-points): 10 s on 16 vCPUs (AMD EPYC).", "HSE06 single point (6 atoms, 36 k-points): 17 s on 16 vCPUs (Intel Xeon).", "HSE06+SOC single point (6 atoms, 36 k-points): 95 s on 16 vCPUs (Intel Xeon).", "Together these used 33 vCPU-minutes."]}}